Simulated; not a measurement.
{"series": "A free film of polar orthorhombic (Pca2₁) HfO2 with (111) faces, 5 layers of cations thick, at its crystal's own lattice, with 3 × (H2O taken up) on each face of the cell", "what_changes": "what cancels the polarisation's bound charge", "about": "These values are gathered from the members' own records, and the series may have further members that aren't given here. A pair of members is compared in the methods that have both. The methods disagree on it if two put it in opposite orders, each by more than any stated margin, and it's otherwise too close to tell if one is within that margin. Signs are counted likewise. A percentage is null where the mean size is within the margin. Agreement between methods doesn't show that they're right.", "quantities": [{"quantity": "the film's energy over the compound's usual crystal, against free H2O at 0 K, in meV per cation", "methods_and_checks": [{"for": ["nothing"], "about": "Single points, in VASP unless another code is named, on r²SCAN+rVV10 structures that the learned potential PET-MAD searched, at 0 K with static nuclei. One-shot HSE06 is HSE06's energy and levels on r²SCAN+rVV10's orbitals, without self-consistency. r²SCAN+rVV10's adsorption energies of water, with no vibrations, against 10 heats measured on oxides' powders: 39% off on average (our mark is 25%), and 10 are too large in size; the changes between them are 59% off (mark 50%), and 26 of 33 go the right way. This missed our marks. r²SCAN+rVV10's adsorption energies of water and ammonia, with no vibrations, against 6 from thermal desorption off single faces of TiO2 and MgO: 24% off on average (our mark is 25%), and 5 are too large in size; the changes between them are 40% off (mark 50%), and 6 of 6 go the right way. This met our marks. r²SCAN+rVV10's surface energies with water, against 7 measured on powders: 62% off on average (our mark is 25%), and 0 are too large in size; the changes between them are 92% off (mark 50%), and 13 of 17 go the right way. This missed our marks. A search with twice the effort, from another seed, found a lower form, by over 0.02 J/m², in 3 of 34 films with an ending or moved ions that keep their phase. The largest gain was 0.09 J/m², or 8% of their mean surface energy. The records give the forms so found, but a film with no such start may have missed as much."}, {"for": ["1 × (H⁺ taken off on the polarisation's positive face and H⁺ added on its negative one)"], "about": "Single points, in VASP unless another code is named, on r²SCAN+rVV10 structures that the learned potential PET-MAD searched, at 0 K with static nuclei. One-shot HSE06 is HSE06's energy and levels on r²SCAN+rVV10's orbitals, without self-consistency. It hasn't been checked against measurements. A search with twice the effort, from another seed, found a lower form, by over 0.02 J/m², in 3 of 34 films with an ending or moved ions that keep their phase. The largest gain was 0.09 J/m², or 8% of their mean surface energy. The records give the forms so found, but a film with no such start may have missed as much."}], "members": [{"member": "nothing", "note": "Its faces have over 11 μC/cm² of uncancelled charge.", "r²SCAN+rVV10": 91.4, "r²SCAN": 80.5, "PBEsol": 65.3, "LDA": -1.2, "one-shot HSE06": 105.2}, {"member": "1 × (H⁺ taken off on the polarisation's positive face and H⁺ added on its negative one)", "r²SCAN+rVV10": 68.1, "r²SCAN": 60.6, "PBEsol": 38.5, "LDA": -30.3, "one-shot HSE06": 91.9}], "agreement": {"margin": 3.0, "all methods": {"on_each_member's_sign": {"agree": 0, "disagree": 1, "too_close_to_tell": 1}, "on_each_pair's_order": {"agree": 1, "disagree": 0}}, "r²SCAN against r²SCAN+rVV10": {"on_each_member's_sign": {"agree": 2, "disagree": 0}, "on_each_pair's_order": {"agree": 1, "disagree": 0}, "mean_difference": -9.2, "mean_absolute_difference_as_percent_of_the_mean_size": 11.5, "mean_absolute_difference_in_changes_between_members_as_percent_of_their_mean_size": 14.6}, "PBEsol against r²SCAN+rVV10": {"on_each_member's_sign": {"agree": 2, "disagree": 0}, "on_each_pair's_order": {"agree": 1, "disagree": 0}, "mean_difference": -27.9, "mean_absolute_difference_as_percent_of_the_mean_size": 34.9, "mean_absolute_difference_in_changes_between_members_as_percent_of_their_mean_size": 15.0}, "LDA against r²SCAN+rVV10": {"on_each_member's_sign": {"agree": 0, "disagree": 1, "too_close_to_tell": 1}, "on_each_pair's_order": {"agree": 1, "disagree": 0}, "mean_difference": -95.5, "mean_absolute_difference_as_percent_of_the_mean_size": 119.7, "mean_absolute_difference_in_changes_between_members_as_percent_of_their_mean_size": 24.9}, "one-shot HSE06 against r²SCAN+rVV10": {"on_each_member's_sign": {"agree": 2, "disagree": 0}, "on_each_pair's_order": {"agree": 1, "disagree": 0}, "mean_difference": 18.8, "mean_absolute_difference_as_percent_of_the_mean_size": 23.6, "mean_absolute_difference_in_changes_between_members_as_percent_of_their_mean_size": 42.9}}}, {"quantity": "the film's gap, in eV", "methods_and_checks": ["Single points, in VASP unless another code is named, on r²SCAN+rVV10 structures that the learned potential PET-MAD searched, at 0 K with static nuclei. One-shot HSE06 is HSE06's energy and levels on r²SCAN+rVV10's orbitals, without self-consistency. The crystals' ionisation energies in HSE06, one-shot or self-consistent, against 9 from photoemission on oxides and GaN: 7% off on average (our mark is 10%), and 3 are too large in size; the changes between them are 71% off (mark 50%), and 24 of 27 go the right way. This missed our marks. A search with twice the effort, from another seed, found a lower form, by over 0.02 J/m², in 3 of 34 films with an ending or moved ions that keep their phase. The largest gain was 0.09 J/m², or 8% of their mean surface energy. The records give the forms so found, but a film with no such start may have missed as much. With hydrogen on the faces, the levels depend on which of several nearly tied arrangements is lowest. In 33 of our first 94 watered films with several forms, those within 0.1 eV of each other differed by over 0.5 eV in the vacuum's step, and by up to 1.9 eV, or 30% of an ionisation energy. One-shot gaps are wider than self-consistent ones by 10% in TiO2, 32% in CeO2, and within 5% of them in our other compounds that had both."], "members": [{"member": "nothing", "note": "Its faces have over 11 μC/cm² of uncancelled charge.", "r²SCAN+rVV10": 3.77, "one-shot HSE06": 4.76}, {"member": "1 × (H⁺ taken off on the polarisation's positive face and H⁺ added on its negative one)", "r²SCAN+rVV10": 4.87, "one-shot HSE06": 5.87}], "agreement": {"margin": 0.05, "one-shot HSE06 against r²SCAN+rVV10": {"on_each_member's_sign": {"agree": 2, "disagree": 0}, "on_each_pair's_order": {"agree": 1, "disagree": 0}, "mean_difference": 0.995, "mean_absolute_difference_as_percent_of_the_mean_size": 23.0, "mean_absolute_difference_in_changes_between_members_as_percent_of_their_mean_size": 0.9}}}, {"quantity": "the vacuum's level beside the polarisation's negative face, over that beside its positive one, in eV", "methods_and_checks": ["Single points, in VASP unless another code is named, on r²SCAN+rVV10 structures that the learned potential PET-MAD searched, at 0 K with static nuclei. One-shot HSE06 is HSE06's energy and levels on r²SCAN+rVV10's orbitals, without self-consistency. It hasn't been checked against measurements. A search with twice the effort, from another seed, found a lower form, by over 0.02 J/m², in 3 of 34 films with an ending or moved ions that keep their phase. The largest gain was 0.09 J/m², or 8% of their mean surface energy. The records give the forms so found, but a film with no such start may have missed as much. With hydrogen on the faces, the levels depend on which of several nearly tied arrangements is lowest. In 33 of our first 94 watered films with several forms, those within 0.1 eV of each other differed by over 0.5 eV in the vacuum's step, and by up to 1.9 eV, or 30% of an ionisation energy."], "members": [{"member": "nothing", "note": "Its faces have over 11 μC/cm² of uncancelled charge.", "r²SCAN+rVV10": 2.1, "r²SCAN": 2.1, "PBEsol": 1.92, "LDA": 1.91}, {"member": "1 × (H⁺ taken off on the polarisation's positive face and H⁺ added on its negative one)", "r²SCAN+rVV10": -0.96, "r²SCAN": -0.97, "PBEsol": -0.87, "LDA": -0.84}], "agreement": {"margin": 0.05, "all methods": {"on_each_member's_sign": {"agree": 2, "disagree": 0}, "on_each_pair's_order": {"agree": 1, "disagree": 0}}, "r²SCAN against r²SCAN+rVV10": {"on_each_member's_sign": {"agree": 2, "disagree": 0}, "on_each_pair's_order": {"agree": 1, "disagree": 0}, "mean_difference": -0.005, "mean_absolute_difference_as_percent_of_the_mean_size": 0.3, "mean_absolute_difference_in_changes_between_members_as_percent_of_their_mean_size": 0.3}, "PBEsol against r²SCAN+rVV10": {"on_each_member's_sign": {"agree": 2, "disagree": 0}, "on_each_pair's_order": {"agree": 1, "disagree": 0}, "mean_difference": -0.045, "mean_absolute_difference_as_percent_of_the_mean_size": 8.8, "mean_absolute_difference_in_changes_between_members_as_percent_of_their_mean_size": 8.8}, "LDA against r²SCAN+rVV10": {"on_each_member's_sign": {"agree": 2, "disagree": 0}, "on_each_pair's_order": {"agree": 1, "disagree": 0}, "mean_difference": -0.035, "mean_absolute_difference_as_percent_of_the_mean_size": 10.1, "mean_absolute_difference_in_changes_between_members_as_percent_of_their_mean_size": 10.1}}}, {"quantity": "the polar shift in the film's middle, as a percentage of the crystal's", "methods_and_checks": ["Single points, in VASP unless another code is named, on r²SCAN+rVV10 structures that the learned potential PET-MAD searched, at 0 K with static nuclei. One-shot HSE06 is HSE06's energy and levels on r²SCAN+rVV10's orbitals, without self-consistency. It hasn't been checked against measurements. A search with twice the effort, from another seed, found a lower form, by over 0.02 J/m², in 3 of 34 films with an ending or moved ions that keep their phase. The largest gain was 0.09 J/m², or 8% of their mean surface energy. The records give the forms so found, but a film with no such start may have missed as much. With hydrogen on the faces, the levels depend on which of several nearly tied arrangements is lowest. In 33 of our first 94 watered films with several forms, those within 0.1 eV of each other differed by over 0.5 eV in the vacuum's step, and by up to 1.9 eV, or 30% of an ionisation energy."], "members": [{"member": "nothing", "note": "Its faces have over 11 μC/cm² of uncancelled charge.", "r²SCAN+rVV10": 72.0}, {"member": "1 × (H⁺ taken off on the polarisation's positive face and H⁺ added on its negative one)", "r²SCAN+rVV10": 101.0}]}]}